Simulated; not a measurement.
{"formula": "Sr3WO6", "space_group": "Cc", "property": "Seebeck coefficient against doping and temperature", "of": {"carriers": "electrons"}, "method": {"name": "Boltzmann equation at a constant relaxation time, on r²SCAN's bands with spin–orbit coupling", "program": "The DFT code and BoltzTraP2 26.3.1", "known_error": "In our only tests with gaps over 1 eV in r²SCAN, on three oxides and TiCoSb, whose gaps reach 2.2 eV, it fell short of all 14 measured coefficients, typically by a third. Our checks add no k-points between the lines that a note describes, so a value can occasionally be off by several times what they show, above all where many bands cross near an edge, as in a supercell."}, "notes": ["Each mass is that of one parabolic band with as many electrons and the same conductivity or Seebeck coefficient.", "The values without an axis are for grains of all orientations side by side. In so low a symmetry the axes are the conductivity's principal ones, which are found anew at each doping and temperature.", "While one sign of carrier conducts, the coefficient depends on how the relaxation time changes with energy, and not on its length. The second set of values has scattering in proportion to the density of states, which in doped crystals missed measurements by more, nearly always falling short, and sometimes had the wrong sign.", "The highest power factor is sought among the dopings of 10¹⁷ to 10²¹ per cm³ that give the coefficient the carriers' own sign, and leave the Fermi level within 0.5 eV of the gap.", "Doping only moves the Fermi level in the static crystal's bands, which is crude at 10²¹ per cm³. Phonon drag and polarons are left out, and whether the crystal can be so doped or so heated isn't calculated.", "The remaining notes are on the crystal's structure and ground state.", "In a wide-gap oxide of Ti, V, Nb, Ta, Mo or W, the gap in r²SCAN is typically 0 to 15% below the measured edge of absorption, by our tests."], "values": {"net_doping_per_cm3": [1e+18, 1e+19, 1e+20, 1e+21], "seebeck_coefficient_microvolt_per_K": {"300 K": [-622, -425, -232, -57], "600 K": [-686, -488, -290, -90], "900 K": [-717, -518, -320, -117]}, "seebeck_coefficient_with_scattering_by_density_of_states_microvolt_per_K": {"300 K": [-559, -362, -173, -30], "600 K": [-645, -447, -250, -60], "900 K": [-686, -488, -290, -90]}, "seebeck_coefficient_by_axis_microvolt_per_K": {"best conducting": {"300 K": [-635, -437, -244, -53], "600 K": [-686, -487, -288, -80], "900 K": [-710, -512, -313, -106]}, "second": {"300 K": [-571, -373, -176, -152], "600 K": [null, -536, -342, -167], "900 K": [-770, -572, -374, -176]}, "third": {"300 K": [-597, -400, -212, 5], "600 K": [null, -446, -249, -67], "900 K": [-699, -501, -304, -120]}}, "conductivity_over_relaxation_time_1e18_per_ohm_m_s": {"300 K": [0.01, 0.1, 0.97, 6.4], "600 K": [0.0064, 0.064, 0.61, 4.4], "900 K": [0.0041, 0.041, 0.4, 3.0]}, "conductivity_over_relaxation_time_by_axis_1e18_per_ohm_m_s": {"best conducting": {"300 K": [0.024, 0.24, 2.3, 17], "600 K": [0.015, 0.15, 1.5, 11], "900 K": [0.0098, 0.098, 0.95, 7.1]}, "second": {"300 K": [0.0044, 0.044, 0.38, 1.4], "600 K": [0.0018, 0.018, 0.18, 1.7], "900 K": [0.0015, 0.015, 0.15, 1.4]}, "third": {"300 K": [0.0026, 0.026, 0.23, 1.1], "600 K": [0.0018, 0.018, 0.17, 0.86], "900 K": [0.001, 0.01, 0.097, 0.65]}}, "fermi_level_above_the_conduction_band_bottom_eV": {"300 K": [-0.13, -0.07, 0.0, 0.1], "600 K": [-0.32, -0.2, -0.08, 0.07], "900 K": [-0.53, -0.35, -0.17, 0.03]}, "conductivity_mass_in_electron_masses": {"300 K": [2.7, 2.8, 2.9, 4.4], "600 K": [4.4, 4.4, 4.6, 6.4], "900 K": [6.8, 6.9, 7.0, 9.3]}, "seebeck_mass_in_electron_masses": {"300 K": [2.7, 2.7, 2.7, 1.9], "600 K": [2.2, 2.2, 2.2, 1.6], "900 K": [1.9, 1.9, 1.8, 1.5]}, "highest_power_factor_over_relaxation_time_1e10_W_per_m_K2_s": {"300 K": 5.8, "600 K": 6.5, "900 K": 5.8}, "doping_at_that_power_factor_per_cm3": {"300 K": 2e+20, "600 K": 3e+20, "900 K": 4e+20}, "seebeck_coefficient_at_that_power_factor_microvolt_per_K": {"300 K": -170, "600 K": -194, "900 K": -199}, "gap_of_these_bands_eV": 3.48}, "structure": {"cell": {"a": 10.074, "b": 17.693, "c": 10.182, "beta": 108.66}, "sites": [["Sr", "4a", 0, 0.0674, 0], ["Sr", "4a", 0.0606, 0.259, 0.8729], ["Sr", "4a", 0.0664, 0.1046, 0.3821], ["Sr", "4a", 0.1001, 0.4251, 0.4006], ["Sr", "4a", 0.3269, 0.4051, 0.124], ["Sr", "4a", 0.335, 0.2645, 0.6063], ["Sr", "4a", 0.3382, 0.0918, 0.1838], ["Sr", "4a", 0.4192, 0.223, 0.9697], ["Sr", "4a", 0.4344, 0.0756, 0.5438], ["W", "4a", 0.2027, 0.0846, 0.7504], ["W", "4a", 0.2052, 0.4179, 0.7557], ["W", "4a", 0.2107, 0.2542, 0.2606], ["O", "4a", 0.0429, 0.382, 0.6104], ["O", "4a", 0.049, 0.0235, 0.7591], ["O", "4a", 0.0768, 0.156, 0.6282], ["O", "4a", 0.0905, 0.4148, 0.8762], ["O", "4a", 0.0923, 0.1701, 0.1723], ["O", "4a", 0.1028, 0.3165, 0.1215], ["O", "4a", 0.1184, 0.2708, 0.393], ["O", "4a", 0.1503, 0.4805, 0.1982], ["O", "4a", 0.2006, 0.137, 0.9156], ["O", "4a", 0.2052, 0.0276, 0.5826], ["O", "4a", 0.2728, 0.316, 0.8165], ["O", "4a", 0.3098, 0.4119, 0.6287], ["O", "4a", 0.3197, 0.1755, 0.3923], ["O", "4a", 0.3421, 0.333, 0.3598], ["O", "4a", 0.3403, 0.0122, 0.8515], ["O", "4a", 0.3435, 0.2375, 0.1661], ["O", "4a", 0.3542, 0.4579, 0.9083], ["O", "4a", 0.3646, 0.1434, 0.7425]], "relaxed_in": "r²SCAN", "starting_structure": "a calculated one from the Materials Project"}, "ground_state": {"method": "r²SCAN", "program": "dft", "energy_above_hull_meV_per_atom": 0, "magnetic_order": "none"}, "notes_on_the_results": {"notes": ["The bands have a gap of 3.48 eV, against a gap of 3.53 eV without spin–orbit coupling.", "Within 0.3 eV of their bottom, the conduction bands have minima at the zone-boundary point k = (0, 1, 0) (one valley), at the zone-boundary point k = (0.5, 0.5, −0.5) (one valley, 0.12 eV higher), at a point near k = (0.31, 0.02, −0.23) (2 valleys, in one spin–orbit branch, 0.25 eV higher), at the zone-boundary point k = (0, 1, 0.5) (one valley, in one spin–orbit branch, 0.27 eV higher) and further off at other points. Here k is in the reciprocal axes of the conventional cell. Valleys with a barrier of under 15 meV between them count as one. Where the coupling parts the spins, a valley that is named for a point may lie beside it. Where two bands cross, the interpolation can make the crossing look like a valley.", "The sums count the calculated bands' states within 1.2 eV of the band edges, with BoltzTraP2's limit on the Fermi function's argument (fd._FD_XMAX) set to 60. For the second set, our script finds the mean squared velocity at each energy in bins of 0.005 meV, on up to eight randomly shifted k-meshes.", "BoltzTraP2 interpolated the bands from 212 k-points that symmetry leaves distinct, and misses further points near the edges by about 1 meV. The crystal's lattice planes lie up to 9.6 Å apart, so each k-point near a band edge was put on a line of 16 across the zone, at right angles to those planes. As a check, the sums were repeated with lines of half as many, and with a Fourier series that is smoother from one line to the next, each time with other random shifts. That changes the given tables of Seebeck coefficients and conductivities by 2% or less, with a coefficient's size taken as at least 86 μV/K and at most 500. Any that it changes by over 5%, or doesn't give, is null, as is an axis's coefficient wherever its conductivity is. So is any mass or power factor that rests on one, or itself changes by over 10%, or whose best doping isn't settled."]}, "run_times": {"this_property": ["r²SCAN+SOC single point with band energies, 2 runs (60 atoms, 18 k-points): 3.9 min (bands at 22 k-points) and 6.5 min (bands at 64 k-points) on 16 vCPUs (AMD EPYC).", "r²SCAN+SOC single point with band energies, 2 runs (60 atoms, 18 k-points, bands at 84 k-points): 10 to 15 min each on 16 vCPUs (Intel Xeon).", "BoltzTraP2, band interpolation and Boltzmann transport, 3 runs (60 atoms, 120 bands): from 37 s (108 irreducible k-points) to 49 s (212 irreducible k-points) on 4 vCPUs (Intel Xeon), summing to 2.2 min.", "BoltzTraP2, band interpolation and search for valleys (60 atoms, 120 bands, 50 irreducible k-points): 3 s on 4 vCPUs (AMD EPYC).", "Together these used 9.5 vCPU-hours."]}}